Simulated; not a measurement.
{"formula": "WPtAu", "space_group": "P4/nmm", "property": "Bader charges", "method": {"name": "r²SCAN, with Bader's analysis of the density", "program": "our DFT code", "known_error": "In our tests on over 100 crystals, our DFT code's and VASP's mean charges of an element differed by 0.01 e in the median, and by about 0.3 e at most, in perchlorates, where our DFT code's match a calculation with all the electrons."}, "notes": ["A Bader charge is not an oxidation state: in a salt it's usually smaller, and in an alloy it also counts how the atoms share the space.", "Our own script averages the atoms' charges, and gives any maximum of the density on a bond between two like atoms of a non-metal or metalloid to those atoms.", "Electrons between the atoms, as in an electride, count as an atom's unless the density has a maximum there.", "The values leave out spin–orbit coupling."], "values": {"mean_charges_e": {"W": 0.56, "Pt": -0.52, "Au": -0.04}, "mean_basin_volumes_Å3": {"W": 14.6, "Pt": 16.8, "Au": 17.2}}, "structure": {"origin_choice": 2, "cell": {"a": 2.789, "c": 12.497}, "sites": [["W", "2c", 0.25, 0.25, 0.0863], ["Pt", "2c", 0.25, 0.25, 0.7653], ["Au", "2c", 0.25, 0.25, 0.4105]], "relaxed_in": "r²SCAN", "starting_structure": "a calculated one from the Alexandria database"}, "ground_state": {"method": "r²SCAN", "program": "our DFT code", "energy_above_hull_meV_per_atom": 59, "magnetic_order": "none"}, "run_times": {"this_property": ["Our DFT code, r²SCAN single point with Bader charges (6 atoms, 900 k-points): 19 s on 4 vCPUs (AMD EPYC)."]}}